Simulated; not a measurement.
{"formula": "Zn2TeSe", "space_group": "R3m", "property": "Bader charges", "method": {"name": "r²SCAN+rVV10, with Bader's analysis of the density", "program": "our DFT code", "known_error": "In our tests on over 100 crystals, our DFT code's and VASP's mean charges of an element differed by 0.01 e in the median, and by about 0.3 e at most, in perchlorates, where our DFT code's match a calculation with all the electrons."}, "notes": ["Sites are numbered by element in the order of the structure's list, and are given only where an element's atoms differ by 0.05 e or more.", "A Bader charge is not an oxidation state: in a salt it's usually smaller, and in an alloy it also counts how the atoms share the space.", "Our own script averages the atoms' charges, and gives any maximum of the density on a bond between two like atoms of a non-metal or metalloid to those atoms.", "The values leave out spin–orbit coupling.", "The remaining notes are on the crystal's structure and ground state.", "Without spin–orbit coupling, a narrow gap in r²SCAN+rVV10 of a compound of Sb, Te, Hg or Tl can be too wide as well as too narrow.", "With spin–orbit coupling a gap in r²SCAN+rVV10 is usually too narrow, so it needn't be nearer the real one than the gap without."], "caution": "The crystal's structure or ground state is in some doubt; see the notes after the results.", "structure": {"cell": {"a": 4.151, "c": 20.311}, "sites": [["Zn", "3a", 0, 0, 0], ["Zn", "3a", 0, 0, 0.4894], ["Te", "3a", 0, 0, 0.6189], ["Se", "3a", 0, 0, 0.1201]], "relaxed_in": "r²SCAN+rVV10", "starting_structure": "a calculated one from the Materials Project"}, "values": {"mean_charges_e": {"Zn": 0.71, "Te": -0.59, "Se": -0.82}, "charges_of_unlike_sites_e": {"Zn1": 0.63, "Zn2": 0.79}, "mean_basin_volumes_Å3": {"Zn": 15.7, "Te": 37.5, "Se": 32.1}}, "ground_state": {"method": "r²SCAN+rVV10", "program": "our DFT code", "energy_above_hull_meV_per_atom": 31, "magnetic_order": "none"}, "notes_on_the_results": {"notes": ["The remaining notes are on the crystal's structure and ground state.", "Another structure of this formula, one from Alexandria in space group I-42d, lies 17 meV per atom below the crystal."]}, "run_times": {"this_property": ["Our DFT code, r²SCAN+rVV10 single point with Bader charges (4 atoms, 392 k-points): 10 s on 4 vCPUs (AMD EPYC)."]}}